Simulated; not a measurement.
{"formula": "Ba2NiIrSi2", "space_group": "P-4m2", "property": "Mössbauer parameters", "of": {"nucleus": "193Ir"}, "method": {"name": "r²SCAN+rVV10", "program": "dft", "known_error": "These runs use's own PAW data, which differ from the ground state's."}, "notes": ["Spin–orbit coupling is left out, which can move the gradients at and beside Ir. In our tests it moved some heavy elements' by next to nothing, and Bi's in Bi₂Se₃ by over half."], "structure": {"cell": {"a": 3.964, "c": 10.193}, "sites": [["Ba", "2g", 0, 0.5, 0.2952], ["Ni", "1a", 0, 0, 0], ["Ir", "1b", 0.5, 0.5, 0], ["Si", "2g", 0, 0.5, 0.8773]], "relaxed_in": "r²SCAN+rVV10", "starting_structure": "a calculated one from the Open Quantum Materials Database"}, "values": {"sites": {"Ir": {"isomer_shift_mm_per_s": 0.68, "quadrupole_splitting_mm_per_s": -0.62, "Vzz_1e21_V_per_m2": -4.05, "asymmetry": 0, "Vzz_axis": "along c"}}}, "ground_state": {"method": "r²SCAN+rVV10", "program": "dft", "energy_above_hull_meV_per_atom": null, "magnetic_order": "none", "kind_of_order_is_decided_in_this_method": false}, "notes_on_the_results": {"notes": ["The parameters are for atoms at rest. Velocities are for the γ ray of 73 keV. The splitting has the sign of eQVzz, for the ground level's tabulated quadrupole moment Q of +751 mb (Stone, IAEA, INDC(NDS)-0833, 2021).", "By Löwdin's projections in the DFT code, Ir's d orbitals hold 8.10 electrons, and dxy + dx²−y² − (dxz + dyz)/2 − dz² is −0.15, with z along the axis of Vzz. These counts move charge from anions to cations, so they compare only between sites with like neighbours, and to about 0.03 electron. A positive imbalance makes Vzz more positive, but uneven p orbitals, which aren't counted, often outweigh it.", "The isomer shift is against Ir metal, from the density at the nucleus by a straight line that is fitted to the measured shifts of 7 sites. So few sites make the known error itself unsure, and five of them are complex ions, which we calculated in salts of our own choice.", "The remaining notes are on the crystal's structure and ground state.", "We don't give the energy above the hull, which is in doubt."]}, "run_times": {"this_property": ["r²SCAN+rVV10 single point with electric field gradients (6 atoms, 2,560 k-points): 35 s on 4 vCPUs (Intel Xeon).", "r²SCAN+rVV10 single point with electric field gradients on a coarser k-mesh as a check (6 atoms, 1,152 k-points): 53 s on 4 vCPUs (Intel Xeon).", "r²SCAN+rVV10 single point (6 atoms, 800 k-points): 33 s on 4 vCPUs (AMD EPYC).", "Together these used 8.1 vCPU-minutes."]}}